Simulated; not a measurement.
{"material": "amorphous HfSiO₄", "defect": "interstitial Pt", "method": "These results are calculated by density functional theory, in the hybrid HSE06 unless a key names another functional. The film is modelled by 6 periodic cells, with no surface, which were chosen from 8 for a low energy, a wide gap and few dangling bonds. First the learned potential PET-MAD-S 1.6 quenched them from the melt at about 70 K/ps, with springs to keep hot anions from pairing. r²SCAN then aged each by keeping whichever of over 100 local disturbances lowered it, and r²SCAN+rVV10 relaxed it to zero stress. Plain r²SCAN then relaxed its atoms once more. Each site is a random hollow of a cell. The film only relaxes about the defect, and isn't melted or annealed with it, so an impurity that was there during growth may be bonded otherwise. The search can move the defect by a bond or more, and to another place at each charge. Our plane-wave PAW DFT code relaxed each charge at fixed volume and spin, first in r²SCAN (500 eV) from distorted starts and from the neighbouring charges' structures, and then in HSE06 (450 eV) from the best of those, at Γ. Spin–orbit coupling and zero-point motion are left out. Charged cells have Kumagai and Oba's correction, and vertical levels that of Gake et al., both in our own code, with the film's dielectric constants from perturbation theory in r²SCAN, at Γ in one to three of its cells.", "known_error": "In our tests, mostly on vacancies, H and main-group guests in oxides and nitrides, a site's thermodynamic level in HSE06 moved by 0.05 eV in VASP at the same structures (root mean square), by 0.2 in a cell four times as large, and by 0.2 with 60% more starts, which moved a mean of six sites by 0.1. Most hardly moved, and a few by 1 eV or more. Those starts moved HSE06's vertical levels by 0.4 eV, and formation energies in both HSE06 and r²SCAN by 0.2, apart from two sites in Si₃N₄. Where we compared them, HSE06's gaps of such cells lay from about 1.5 eV under measured ones (SiO₂ and AlN) to about 1 over (Nb₂O₅), so whether a level near an edge is in a real film's gap isn't settled.", "check_against_measurements": "In HSE06, eleven vertical levels in amorphous oxides were 0.9 eV from measured absorption, photoemission and detrapping energies (root mean square), which misses our bar of 0.6, though an absorption also has the attraction that these leave out. The error in a change was 1.2 eV, against 2.1 for predicting none. HSE06's thermodynamic levels in two silicate glasses failed against redox potentials in melts: under 80% of pairs were in order, and changes were worse than predicting none. A melt compensates each charge and these cells don't, and the errors follow the defect's charge, by about 1 eV for each unit.", "definitions": "A level is the Fermi level at which two relaxed charges are equal in energy, whatever barrier lies between them. A vertical level keeps the atoms of its first charge, and has no attraction between electron and hole. Each method's edges are its own highest filled and lowest empty levels of the same cell with nothing added. They can be tail states, and they and the film's own traps can lie on the miscoordinated atoms that a fast quench leaves. U is the level at which a charge gains an electron less that at which it loses one. It is given only at sites where every carrier is on or beside the defect, and the spin on the Pt changes in both steps with no bond between anions made or broken, so its mean needn't be the difference of the mean levels. A carrier counts as spread if under about half of it lies in a sphere of 15 atoms' volume. So small a cell can't hold a shallow, hydrogen-like state. A state with no unpaired electron is spin-restricted. Each method has its own state of each charge, which is the lowest that it found, except that one with a spread carrier has to be 0.7 eV lower to count, and one with a carrier trapped elsewhere 0.5 eV. Charges that weren't tried can be lower, as the film itself can trap further carriers. A bond is any contact within 0.45 Å of the covalent radii's sum that no third atom bridges at over 80°. Formation energies have the Fermi level at the method's own valence edge, and exchange atoms with fcc Pt. They leave out what the glass itself gained, where undoing the defect shows a gain. If the Pt held all the change, its formal valence would be the charge. An atom's spin or share is that in its Voronoi cell.", "charges_tried": ["+3", "+2", "+1", "0", "−1"], "charges_left_out_as_too_large_for_the_cell": ["+4"], "site": "2 of 6", "place_angstrom": [7.0, 9.76, 2.94], "the_host_cells_atoms_by_number_of_bonds_in_r2scan": {"Hf": {"5": 3, "6": 8, "7": 5, "8": 2}, "O": {"2": 35, "3": 32, "4": 5}, "Si": {"4": 18}}, "structure_before_relaxing_made_from_the_r2scan_host": {"lattice_angstrom": [[11.216, -0.168, -0.146], [-0.168, 11.274, -0.493], [-0.139, -0.49, 11.715]], "positions_angstrom": {"Hf1": [1.93, 1.25, 8.39], "Hf2": [2.91, 9.06, 1.54], "Hf3": [10.09, 8.39, 4.92], "Hf4": [0.16, 4.84, 1.02], "Hf5": [9.53, 5.81, 10.0], "Hf6": [2.87, 10.13, 9.76], "Hf7": [6.29, 4.38, 2.33], "Hf8": [3.73, 6.86, 9.02], "Hf9": [10.75, 9.46, 1.72], "Hf10": [5.75, 0.67, 1.84], "Hf11": [1.45, 8.65, 7.02], "Hf12": [9.83, 2.53, 3.53], "Hf13": [9.43, 9.12, 8.58], "Hf14": [6.83, 5.53, 8.17], "Hf15": [1.08, 7.36, 10.75], "Hf16": [6.08, 7.21, 0.32], "Hf17": [0.97, 0.13, 5.03], "Hf18": [6.47, 8.53, 9.3], "O19": [9.74, 5.62, 2.14], "O20": [7.27, 0.01, 6.18], "O21": [1.06, 9.47, 5.3], "O22": [1.35, 10.7, 2.19], "O23": [5.61, 6.73, 10.04], "O24": [9.31, 8.12, 2.23], "O25": [11.22, 6.27, -0.28], "O26": [7.49, 9.39, 7.6], "O27": [4.58, 8.04, 1.12], "O28": [2.6, 1.83, 1.89], "O29": [9.45, 2.21, 8.17], "O30": [4.78, 4.81, 3.42], "O31": [7.71, 4.03, 3.76], "O32": [6.89, 4.81, 6.34], "O33": [3.09, 2.79, 7.92], "O34": [0.94, 1.02, 6.74], "O35": [7.64, 3.45, 0.33], "O36": [2.51, 5.75, 4.5], "O37": [10.19, -0.3, 8.95], "O38": [7.93, 9.89, 9.94], "O39": [8.47, 1.25, 4.09], "O40": [7.17, 4.47, 9.86], "O41": [9.7, 3.88, 11.03], "O42": [3.83, 0.64, 9.33], "O43": [7.16, 6.43, 2.04], "O44": [5.62, 9.14, 5.75], "O45": [0.48, 1.97, 9.48], "O46": [6.55, 2.37, 5.43], "O47": [9.89, 2.95, 1.48], "O48": [4.76, 4.96, 8.35], "O49": [11.25, 4.01, 7.08], "O50": [0.69, 6.78, 6.68], "O51": [2.0, 0.77, -0.49], "O52": [8.05, 7.11, 8.97], "O53": [5.71, 2.35, 10.27], "O54": [11.26, 1.35, 3.76], "O55": [1.95, -0.84, 8.53], "O56": [7.51, 0.28, 1.08], "O57": [3.42, 7.96, 6.87], "O58": [9.55, 10.2, 0.39], "O59": [0.28, 7.05, 3.86], "O60": [8.51, 6.8, -0.02], "O61": [8.97, 4.82, 8.13], "O62": [2.76, 0.8, 4.42], "O63": [4.92, 6.66, 5.15], "O64": [4.0, 4.26, 5.93], "O65": [10.4, 7.92, 9.88], "O66": [4.52, 8.95, 9.31], "O67": [2.79, 6.28, 10.58], "O68": [2.41, 8.95, 11.32], "O69": [0.91, 8.43, 1.08], "O70": [9.02, 3.35, 5.86], "O71": [3.8, 10.9, 1.83], "O72": [0.2, 5.91, 9.16], "O73": [5.77, 7.29, 7.58], "O74": [6.1, 0.27, 3.76], "O75": [1.98, 8.13, 9.0], "O76": [10.45, 9.96, 3.64], "O77": [1.57, 5.7, 2.08], "O78": [9.32, 1.36, 10.7], "O79": [4.89, 0.57, -0.14], "O80": [2.42, 5.34, 7.86], "O81": [9.3, 6.49, 4.73], "O82": [10.82, 4.25, 3.93], "O83": [3.54, 2.85, -0.38], "O84": [6.97, 9.04, -0.13], "O85": [8.25, 8.99, 5.14], "O86": [5.72, 2.57, 1.97], "O87": [-0.79, 8.85, 7.06], "O88": [5.74, 5.06, 0.31], "O89": [2.63, 7.98, 3.17], "O90": [1.11, 3.29, 0.37], "Si91": [7.08, 0.92, 4.85], "Si92": [2.23, 2.15, 0.32], "Si93": [10.29, 5.73, 3.76], "Si94": [9.19, 3.06, 0.0], "Si95": [7.47, 3.69, 5.36], "Si96": [4.91, 7.8, 6.26], "Si97": [8.21, -0.95, 0.35], "Si98": [8.7, 6.79, 1.59], "Si99": [3.6, 4.21, 7.48], "Si100": [6.42, 3.61, 10.97], "Si101": [4.05, 5.35, 4.75], "Si102": [7.13, 9.71, 6.02], "Si103": [10.17, 1.27, 9.29], "Si104": [1.81, 6.64, 3.36], "Si105": [4.61, 1.87, -1.09], "Si106": [2.7, 0.56, 2.85], "Si107": [0.77, 5.55, 7.69], "Si108": [9.69, 3.58, 7.34], "Pt109": [7.0, 9.76, 2.94]}}, "gap_in_hse06_ev": 6.01, "gap_in_r2scan_ev": 4.84, "levels": [{"charges": "+3/+2", "above_valence_edge_in_hse06_ev": 0.11, "below_conduction_edge_in_hse06_ev": 5.9, "above_valence_edge_in_r2scan_ev": -0.42}, {"charges": "+2/+1", "above_valence_edge_in_hse06_ev": 2.39, "below_conduction_edge_in_hse06_ev": 3.62, "above_valence_edge_in_r2scan_ev": 1.52}, {"charges": "+1/0", "above_valence_edge_in_hse06_ev": 2.77, "below_conduction_edge_in_hse06_ev": 3.24, "above_valence_edge_in_r2scan_ev": 1.86}, {"charges": "0/−1", "above_valence_edge_in_hse06_ev": 4.36, "below_conduction_edge_in_hse06_ev": 1.65, "above_valence_edge_in_r2scan_ev": 3.36}], "vertical_levels": [{"from_charge": "+3", "to_charge": "+2", "above_valence_edge_in_hse06_ev": 1.37, "below_conduction_edge_in_hse06_ev": 4.64}, {"from_charge": "+2", "to_charge": "+3", "above_valence_edge_in_hse06_ev": -0.78, "below_conduction_edge_in_hse06_ev": 6.79, "notes_on_hse06": ["Here it lies within the valence band."]}, {"from_charge": "+2", "to_charge": "+1", "above_valence_edge_in_hse06_ev": 4.45, "below_conduction_edge_in_hse06_ev": 1.56}, {"from_charge": "+1", "to_charge": "+2", "above_valence_edge_in_hse06_ev": 0.48, "below_conduction_edge_in_hse06_ev": 5.53}, {"from_charge": "+1", "to_charge": "0", "above_valence_edge_in_hse06_ev": 4.42, "below_conduction_edge_in_hse06_ev": 1.59}, {"from_charge": "0", "to_charge": "+1", "above_valence_edge_in_hse06_ev": 1.29, "below_conduction_edge_in_hse06_ev": 4.72}, {"from_charge": "−1", "to_charge": "0", "above_valence_edge_in_hse06_ev": 2.47, "below_conduction_edge_in_hse06_ev": 3.54}], "u_by_charge_in_hse06_ev": {"+2": 2.28, "+1": 0.38, "0": 1.6}, "states_in_hse06": [{"charge": "+3", "unpaired_electrons": 1, "carriers": "on or beside the defect", "lowest_of_the_charges_tried_at_fermi_levels": "below 0.11 eV", "formation_energy_in_r2scan_ev": -0.04, "correction_included_in_hse06_ev": 2.55, "bonds_of_the_added_Pt": "O at 2.00, O at 2.04, O at 2.09, O at 2.09, O at 2.47 Å", "atoms_with_most_spin": [{"atom": "Pt109", "spin": 0.64}, {"atom": "O76", "spin": 0.25, "from_the_added_atom_angstrom": 2.5, "bonds": "Hf at 2.08, Hf at 2.14, Hf at 2.34, Pt at 2.47 Å"}], "unpaired_electrons_tried_in_either_method": [1, 3], "starts": {"HSE06": 1, "r²SCAN": 16}, "largest_force_ev_per_angstrom": 0.029, "relaxed_positions_of_atoms_that_moved_over_0.15_angstrom": {"Hf16": [6.0, 7.06, 0.25], "O19": [9.76, 5.79, 2.16], "O20": [7.33, 0.07, 6.38], "O21": [0.86, 9.51, 5.24], "O24": [9.05, 8.3, 2.22], "O39": [8.63, 1.27, 4.26], "O42": [3.88, 0.55, 9.45], "O56": [7.63, -0.43, 1.64], "O58": [9.66, 10.04, 0.2], "O74": [6.59, -0.1, 3.9], "O76": [10.24, 10.02, 3.55], "O79": [5.32, 0.65, -0.05], "O83": [3.7, 2.77, -0.26], "O84": [6.98, 8.83, -0.26], "O85": [8.13, 9.16, 4.84], "O86": [5.93, 2.36, 2.27], "Si91": [7.26, 0.95, 5.03], "Si97": [8.26, -1.24, 0.33], "Pt109": [7.86, 9.86, 2.94]}}, {"charge": "+2", "unpaired_electrons": 0, "carriers": "on or beside the defect", "lowest_of_the_charges_tried_at_fermi_levels": "above 0.11 eV and below 2.39 eV", "formation_energy_in_r2scan_ev": -0.47, "correction_included_in_hse06_ev": 1.31, "bonds_of_the_added_Pt": "O at 2.04, O at 2.09, O at 2.11, O at 2.12 Å", "other_minima": [{"uncorrected_energy_over_this_in_hse06_ev": 0.67, "unpaired_electrons": 2}], "unpaired_electrons_tried_in_either_method": [0, 2], "starts": {"HSE06": 2, "r²SCAN": 12}, "largest_force_ev_per_angstrom": 0.023, "relaxed_positions_of_atoms_that_moved_over_0.15_angstrom": {"O19": [9.76, 5.83, 2.16], "O20": [7.31, 0.06, 6.31], "O24": [9.03, 8.35, 2.21], "O26": [7.56, 9.29, 7.47], "O39": [8.59, 1.3, 4.2], "O56": [7.55, -0.37, 1.54], "O58": [9.62, 10.09, 0.18], "O74": [6.45, -0.02, 3.84], "O79": [5.23, 0.67, -0.07], "O81": [9.27, 6.66, 4.71], "O84": [6.98, 8.84, -0.31], "O85": [8.13, 9.18, 4.78], "O86": [5.91, 2.42, 2.21], "Si91": [7.22, 0.94, 4.96], "Si97": [8.24, -1.2, 0.29], "Pt109": [7.67, 9.84, 2.85]}}, {"charge": "+1", "unpaired_electrons": 1, "carriers": "on or beside the defect", "lowest_of_the_charges_tried_at_fermi_levels": "above 2.39 eV and below 2.77 eV", "formation_energy_in_r2scan_ev": 1.05, "correction_included_in_hse06_ev": 0.47, "bonds_of_the_added_Pt": "O at 2.12, O at 2.13, O at 2.35 Å", "atoms_with_most_spin": [{"atom": "Pt109", "spin": 0.76}], "unpaired_electrons_tried_in_either_method": [1, 3], "starts": {"HSE06": 1, "r²SCAN": 13}, "largest_force_ev_per_angstrom": 0.031, "relaxed_positions_of_atoms_that_moved_over_0.15_angstrom": {"O24": [9.11, 8.23, 2.24], "O32": [6.83, 4.67, 6.36], "O46": [6.53, 2.25, 5.3], "O74": [6.41, -0.07, 3.7], "O85": [8.27, 9.04, 4.99], "O86": [5.76, 2.45, 2.1], "Pt109": [7.62, 9.64, 2.81]}}, {"charge": "0", "unpaired_electrons": 0, "carriers": "on or beside the defect", "lowest_of_the_charges_tried_at_fermi_levels": "above 2.77 eV and below 4.36 eV", "formation_energy_in_r2scan_ev": 2.91, "bonds_of_the_added_Pt": "O at 2.08, O at 2.10, Si at 2.56 Å", "other_minima": [{"uncorrected_energy_over_this_in_hse06_ev": 0.39, "unpaired_electrons": 0}], "unpaired_electrons_tried_in_either_method": [0, 2], "starts": {"HSE06": 2, "r²SCAN": 14}, "largest_force_ev_per_angstrom": 0.02, "relaxed_positions_of_atoms_that_moved_over_0.15_angstrom": {"Hf3": [10.23, 8.36, 5.06], "Hf10": [5.83, 0.53, 1.72], "O24": [9.07, 8.24, 2.15], "O32": [6.82, 4.61, 6.35], "O38": [8.01, 9.73, 10.04], "O46": [6.55, 2.19, 5.27], "O56": [7.51, 0.46, 0.73], "O74": [6.46, -0.08, 3.62], "O84": [6.8, 9.04, -0.23], "O85": [8.36, 8.94, 5.23], "O86": [5.75, 2.4, 2.07], "O87": [-0.69, 8.9, 7.16], "Si91": [7.23, 0.78, 4.8], "Si97": [8.18, -1.0, 0.51], "Pt109": [7.6, 9.68, 2.48]}}, {"charge": "−1", "unpaired_electrons": 1, "carriers": "on or beside the defect", "lowest_of_the_charges_tried_at_fermi_levels": "above 4.36 eV", "formation_energy_in_r2scan_ev": 6.27, "correction_included_in_hse06_ev": -0.13, "bonds_of_the_added_Pt": "O at 2.21, Si at 2.28, Hf at 2.77 Å", "atoms_with_most_spin": [{"atom": "Pt109", "spin": 0.64}, {"atom": "O84", "spin": 0.17, "from_the_added_atom_angstrom": 2.2, "bonds": "Hf at 2.00, Hf at 2.02, Pt at 2.21 Å"}], "other_minima": [{"uncorrected_energy_over_this_in_hse06_ev": 0.24, "unpaired_electrons": 1}], "unpaired_electrons_tried_in_either_method": [1], "starts": {"HSE06": 2, "r²SCAN": 16}, "largest_force_ev_per_angstrom": 0.04, "relaxed_positions_of_atoms_that_moved_over_0.15_angstrom": {"Hf10": [5.92, 0.57, 1.78], "Hf16": [5.89, 7.16, 0.33], "Hf18": [6.41, 8.51, 9.44], "O23": [5.61, 6.62, 9.94], "O24": [9.36, 8.14, 2.05], "O26": [7.43, 9.51, 7.75], "O27": [4.35, 7.69, 1.3], "O38": [8.03, 9.64, 10.26], "O56": [7.72, 0.82, 0.83], "O58": [9.89, 10.7, 0.46], "O84": [6.15, 9.04, -0.3], "O85": [8.3, 9.1, 5.32], "O89": [2.5, 8.09, 3.25], "Si97": [8.48, -0.58, 0.59], "Si102": [7.12, 9.78, 6.15], "Pt109": [7.14, 9.47, 1.62]}}]}